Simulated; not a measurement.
{"formula": "La4SeS3", "space_group": "Cmmm", "property": "electric field gradients and quadrupole couplings", "method": {"name": "r²SCAN+rVV10", "program": "dft", "known_error": "In our tests on 74 crystals, 83 quadrupole couplings of various elements lay typically 10% from the measured ones, and within 25% four times in five, though small ones can be far off."}, "notes": ["The gradients are for atoms at rest. Vzz is the tensor's principal value of largest size. A coupling is the size of eQVzz/h, for the isotope's tabulated quadrupole moment Q (Stone, IAEA, INDC(NDS)-0833, 2021). A site's number counts its element's sites in the structure's order."], "caution": "Some of these results are doubtful; see the notes after them.", "structure": {"cell": {"a": 8.382, "b": 11.845, "c": 4.184}, "sites": [["La", "4g", 0.238, 0, 0], ["La", "4j", 0, 0.244, 0.5], ["Se", "2c", 0.5, 0, 0.5], ["S", "2d", 0, 0, 0.5], ["S", "4e", 0.25, 0.25, 0]], "relaxed_in": "r²SCAN+rVV10", "starting_structure": "a calculated one from the Alexandria database"}, "values": {"sites": {"La1": {"Vzz_1e21_V_per_m2": 0.85, "asymmetry": 0.01, "Vzz_axis": "along b (towards a neighbouring S)", "isotope": "139La", "quadrupole_coupling_size_MHz": 4.26, "highest_NQR_line_MHz": 0.913}, "La2": {"Vzz_1e21_V_per_m2": -0.86, "asymmetry": 0.35, "Vzz_axis": "along b (along its bonds to S and Se)", "isotope": "139La", "quadrupole_coupling_size_MHz": 4.3, "highest_NQR_line_MHz": 0.911}, "Se": {"Vzz_1e21_V_per_m2": -0.02}, "S1": {"Vzz_1e21_V_per_m2": -0.12, "asymmetry": 0.82, "isotope": "33S", "quadrupole_coupling_size_MHz": 0.194, "highest_NQR_line_MHz": 0.108}, "S2": {"Vzz_1e21_V_per_m2": -0.07, "asymmetry": 0.22, "isotope": "33S", "quadrupole_coupling_size_MHz": 0.118, "highest_NQR_line_MHz": 0.059}}}, "ground_state": {"method": "r²SCAN+rVV10", "program": "dft", "energy_above_hull_meV_per_atom": 4, "magnetic_order": "none"}, "notes_on_the_results": {"notes": ["At Se, S1 and S2, a coarser mesh of k-points may change the gradient by up to a quarter, or by 0.04 × 10²¹ V/m² where it is small.", "At Se the asymmetry comes out as 0.75. Only Vzz is given as a value, and it shows only that the gradient is near zero, since in a metal so small a one may be mostly the k-mesh's noise.", "Where the asymmetry is near 1, Vzz's sign and axis say little."]}, "run_times": {"this_property": ["r²SCAN+rVV10 single point with electric field gradients, 2 runs (8 atoms): 12 s (960 k-points) and 21 s (2,000 k-points) on 16 vCPUs (AMD EPYC)."]}}